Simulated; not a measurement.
{"series": "Core levels after adsorption of chlorinating gases on amorphous HfO₂ with 6.7 OH per nm²", "what_changes": "the gas", "about": "These values are gathered from the members' own records, and the series may have further members that aren't given here. A pair of members is compared in the methods that have both. The methods disagree on it if two put it in opposite orders, each by more than any stated margin, and it's otherwise too close to tell if one is within that margin. Signs are counted likewise. A percentage is null where the mean size is within the margin. Agreement between methods doesn't show that they're right.", "quantities": [{"quantity": "shift of the named atom's line from the free molecule's, in eV", "methods_and_checks": ["Plane-wave PAW DFT in VASP 6.6.1, as the difference of total energies with and without a core hole, corrected on a surface for the hole's periodic images. Each functional takes the same structure, which r²SCAN+rVV10 in our DFT code relaxed, mostly from a learned potential's proposal. Each element's binding energies are tied to one measured line, so the functionals' agreement on their size shows little, and it's their changes between members that test them. The runs have a frozen core, and on our test molecules r²SCAN's 2p shifts of Al, Si, P and S were on average 6 to 7% larger than all-electron PySCF's, by up to 0.6 eV, and some metals' were off by as large a share or more. A small shift whose initial- and final-state parts nearly cancel can be off by a larger one. A member with unlike atoms of an element gives the sort that its note names. Unless the quantity names an element, that atom can be of another element from one member to the next, as the one that binds comes first. Outside metals each face has its own zero, its vacuum level, so a change of binding energy between faces includes that of their potentials, and spectra wouldn't show it as it stands. Members can differ in their site and coverage, and their own records have the known errors."], "members": [{"member": "BCl3", "note": "1s of B in BCl3, bonded to 3 Cl, and to O of the surface; counted from free BCl3's B bonded to 3 Cl; its sort is unchecked against measurements", "r²SCAN": -2.57, "HSE06": -2.6, "PBEsol": -2.59}, {"member": "SOCl2", "note": "1s of O in SOCl2, bonded to S, and to Hf of the surface; counted from free SOCl2's O bonded to S; its sort is unchecked against measurements", "r²SCAN": -1.63, "HSE06": -1.51, "PBEsol": -1.77}], "agreement": {"margin": 0.1, "all methods": {"on_each_member's_sign": {"agree": 2, "disagree": 0}, "on_each_pair's_order": {"agree": 1, "disagree": 0}}, "HSE06 against r²SCAN": {"on_each_member's_sign": {"agree": 2, "disagree": 0}, "on_each_pair's_order": {"agree": 1, "disagree": 0}, "mean_difference": 0.045, "mean_absolute_difference_as_percent_of_the_mean_size": 3.6, "mean_absolute_difference_in_changes_between_members_as_percent_of_their_mean_size": 16.0}, "PBEsol against r²SCAN": {"on_each_member's_sign": {"agree": 2, "disagree": 0}, "on_each_pair's_order": {"agree": 1, "disagree": 0}, "mean_difference": -0.08, "mean_absolute_difference_as_percent_of_the_mean_size": 3.8, "mean_absolute_difference_in_changes_between_members_as_percent_of_their_mean_size": 12.8}}}, {"quantity": "Cl 2p3/2 binding energy from the clean face's vacuum level, in eV", "methods_and_checks": ["Plane-wave PAW DFT in VASP 6.6.1, as the difference of total energies with and without a core hole, corrected on a surface for the hole's periodic images. Each functional takes the same structure, which r²SCAN+rVV10 in our DFT code relaxed, mostly from a learned potential's proposal. Each element's binding energies are tied to one measured line, so the functionals' agreement on their size shows little, and it's their changes between members that test them. The runs have a frozen core, and on our test molecules r²SCAN's 2p shifts of Al, Si, P and S were on average 6 to 7% larger than all-electron PySCF's, by up to 0.6 eV, and some metals' were off by as large a share or more. A small shift whose initial- and final-state parts nearly cancel can be off by a larger one. A member with unlike atoms of an element gives the sort that its note names. Unless the quantity names an element, that atom can be of another element from one member to the next, as the one that binds comes first. Outside metals each face has its own zero, its vacuum level, so a change of binding energy between faces includes that of their potentials, and spectra wouldn't show it as it stands. Members can differ in their site and coverage, and their own records have the known errors."], "members": [{"member": "BCl3", "note": "2p3/2 of Cl in BCl3, bonded to B, and to Hf of the surface; its sort is unchecked against measurements", "r²SCAN": 203.57, "HSE06": 203.59, "PBEsol": 203.55}, {"member": "SOCl2", "note": "2p3/2 of Cl in SOCl2, bonded to S; its own record has a doubt; its sort is unchecked against measurements. Its energy was slow to settle, probably as electrons drifted into a level that the hole pulls down, so every functional's value may include some or all of that transfer.", "r²SCAN": 204.46, "HSE06": 204.63, "PBEsol": 204.38}], "agreement": {"margin": 0.1, "all methods": {"on_each_member's_sign": {"agree": 2, "disagree": 0}, "on_each_pair's_order": {"agree": 1, "disagree": 0}}, "HSE06 against r²SCAN": {"on_each_member's_sign": {"agree": 2, "disagree": 0}, "on_each_pair's_order": {"agree": 1, "disagree": 0}, "mean_difference": 0.095, "mean_absolute_difference_as_percent_of_the_mean_size": 0.0, "mean_absolute_difference_in_changes_between_members_as_percent_of_their_mean_size": 16.9}, "PBEsol against r²SCAN": {"on_each_member's_sign": {"agree": 2, "disagree": 0}, "on_each_pair's_order": {"agree": 1, "disagree": 0}, "mean_difference": -0.05, "mean_absolute_difference_as_percent_of_the_mean_size": 0.0, "mean_absolute_difference_in_changes_between_members_as_percent_of_their_mean_size": 6.7}}}, {"quantity": "shift from the substrate's own line, of a surface atom that the species has changed, in eV", "methods_and_checks": ["Plane-wave PAW DFT in VASP 6.6.1, as the difference of total energies with and without a core hole, corrected on a surface for the hole's periodic images. Each functional takes the same structure, which r²SCAN+rVV10 in our DFT code relaxed, mostly from a learned potential's proposal. Each element's binding energies are tied to one measured line, so the functionals' agreement on their size shows little, and it's their changes between members that test them. The runs have a frozen core, and on our test molecules r²SCAN's 2p shifts of Al, Si, P and S were on average 6 to 7% larger than all-electron PySCF's, by up to 0.6 eV, and some metals' were off by as large a share or more. A small shift whose initial- and final-state parts nearly cancel can be off by a larger one. A member with unlike atoms of an element gives the sort that its note names. Unless the quantity names an element, that atom can be of another element from one member to the next, as the one that binds comes first. Outside metals each face has its own zero, its vacuum level, so a change of binding energy between faces includes that of their potentials, and spectra wouldn't show it as it stands. Members can differ in their site and coverage, and their own records have the known errors."], "members": [{"member": "BCl3", "note": "4f7/2 of surface Hf bonded to 6 O, and to Cl of the species; its sort is unchecked against measurements", "r²SCAN": 0.37, "HSE06": 0.39, "PBEsol": 0.34}, {"member": "SOCl2", "note": "4f7/2 of surface Hf bonded to 6 O, and to O of the species; its sort is unchecked against measurements", "r²SCAN": 0.41, "HSE06": 0.43, "PBEsol": 0.38}], "agreement": {"margin": 0.1, "all methods": {"on_each_member's_sign": {"agree": 2, "disagree": 0}, "on_each_pair's_order": {"agree": 0, "disagree": 0, "too_close_to_tell": 1}}, "HSE06 against r²SCAN": {"on_each_member's_sign": {"agree": 2, "disagree": 0}, "on_each_pair's_order": {"agree": 0, "disagree": 0, "too_close_to_tell": 1}, "mean_difference": 0.02, "mean_absolute_difference_as_percent_of_the_mean_size": 5.1, "mean_absolute_difference_in_changes_between_members_as_percent_of_their_mean_size": null}, "PBEsol against r²SCAN": {"on_each_member's_sign": {"agree": 2, "disagree": 0}, "on_each_pair's_order": {"agree": 0, "disagree": 0, "too_close_to_tell": 1}, "mean_difference": -0.03, "mean_absolute_difference_as_percent_of_the_mean_size": 7.7, "mean_absolute_difference_in_changes_between_members_as_percent_of_their_mean_size": null}}}]}